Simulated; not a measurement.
{"formula": "BiI2F", "space_group": "Immm", "property": "relaxed structure and formation energy", "method": {"name": "r²SCAN+rVV10", "program": "dft", "known_error": "On layered crystals in our tests, it missed measured formation enthalpies by 0.08 eV per atom and volumes by 1.9% on average. Its competing phases and elements may have used any of our builds. Put on one zero, their energies agreed within 0.13 meV per atom in nine of ten, but about one magnetic run in fifty ended in another state."}, "notes": ["A learned potential took the relaxation's first steps, and DFT finished it. No distortion of lower symmetry was looked for, except any that an order of spins or orbitals brings, so the crystal may be unstable against one.", "The values with spin–orbit coupling rest on a further run, with no atom moved. All the others leave it out. In our tests on four compounds of Pb, formation energies lay 0.12 eV per atom below measured enthalpies on average without the coupling, and 0.03 below with it.", "The hull is built from a list of measured and predicted phases of these elements, in the same method. Most of those were relaxed by a learned potential and then loosely by DFT, which in a few left the potential's cell as it was.", "Without spin–orbit coupling, which lowers free atoms of Tl, Pb, Bi and Po, the cohesive energy is too high.", "The formation energy is relative to rhombohedral Bi, solid I₂ and F₂ molecules.", "Our list of phases has no other structure of this formula, so none was compared.", "Without spin–orbit coupling, the gap in r²SCAN+rVV10 of a compound of Pb, Bi or Po can be far wider than the real one, as it is in PbTe and Bi₂Te₃.", "With spin–orbit coupling a gap in r²SCAN+rVV10 is usually too narrow, so it needn't be nearer the real one than the gap without."], "values": {"formation_energy_eV_per_atom": -1.158, "energy_above_hull_meV_per_atom": 74, "cohesive_energy_eV_per_atom": 2.74, "band_gap_eV": 2.65, "gap_is_direct": false, "least_direct_gap_eV": 2.73, "density_g_per_cm3": 5.68, "volume_Å3_per_atom": 35.2, "magnetic_order": "none", "formation_energy_with_spin_orbit_eV_per_atom": -1.06, "band_gap_with_spin_orbit_eV": 1.67, "least_direct_gap_with_spin_orbit_eV": 1.76, "dimensions_of_bonding": 2, "is_polar": false, "nearest_neighbours_Å": {"Bi–F": 2.26, "Bi–I": 3.09}, "neighbours": {"Bi": "2 F at 2.26 Å (180° apart) and 4 I at 3.09 Å [BiF₂I₄ octahedron]", "I": "2 Bi at 3.09 Å (90° apart)", "F": "2 Bi at 2.26 Å (180° apart)"}, "lowest_mixture_of_other_formulas": [{"formula": "BiI3", "space_group": "R-3", "share_of_atoms": 0.667, "formation_energy_eV_per_atom": -0.513, "structure_is_from": "the Materials Project"}, {"formula": "BiF3", "space_group": "Pnma", "share_of_atoms": 0.333, "formation_energy_eV_per_atom": -2.671, "structure_is_from": "the Materials Project"}], "energy_above_that_mixture_meV_per_atom": 74}, "structure": {"cell": {"a": 4.351, "b": 4.523, "c": 14.307}, "sites": [["Bi", "2a", 0, 0, 0], ["I", "4j", 0.5, 0, 0.1532], ["F", "2d", 0.5, 0, 0.5]], "relaxed_in": "r²SCAN+rVV10", "before_relaxation": {"source": "a calculated one from the Alexandria database", "space_group": "Immm", "cell": {"a": 4.4, "b": 4.597, "c": 15.599}, "sites": [["Bi", "2a", 0, 0, 0], ["I", "4j", 0.5, 0, 0.1411], ["F", "2d", 0.5, 0, 0.5]]}}, "notes_on_the_results": {"notes": ["Through its 4 I and 2 F, Bi shares edges with 2 Bi, and corners with 2 Bi (Bi–F–Bi 180°).", "The strongest bonds, judged by their lengths, form layers, and the shortest contact between those is I–I at 4.19 Å.", "No moments survive from a start with parallel spins.", "The band gap is indirect, from a point near k = (0.19, 0.43, 0) to the zone-boundary point k = (0, 0.5, 0.5). The least direct gap lies at the zone-boundary point k = (0, 0.5, 0.5). Here k is in the reciprocal axes of the conventional cell."]}, "run_times": {"relaxation_and_ground_state": ["The learned potential PET-MAD, first guess at the structure, which DFT may not use (4 atoms): 9 s on 4 vCPUs (AMD EPYC).", "r²SCAN+rVV10 single point, 2 runs (4 atoms): 7 s (48 k-points) and 10 s (64 k-points, spin-polarised) on 4 vCPUs (Intel Xeon).", "r²SCAN+rVV10 relaxation, 2 runs (4 atoms): 13 s (64 k-points, 7 steps) and 25 s (288 k-points, 5 steps) on 4 vCPUs (Intel Xeon).", "r²SCAN+rVV10 single point with band energies, 4 runs (4 atoms, 64 k-points): from 7 s (bands at 15 k-points) to 14 s (bands at 94 k-points) on 4 vCPUs (Intel Xeon), summing to 39 s.", "r²SCAN+rVV10+SOC single point with band energies (4 atoms, 48 k-points, bands at 9 k-points): 13 s on 4 vCPUs (Intel Xeon).", "r²SCAN+rVV10+SOC single point with band energies (4 atoms, 48 k-points, with a search for the band edges over many further k-points): 9 s on 16 vCPUs (Intel Xeon).", "Together these used 10 vCPU-minutes."]}}